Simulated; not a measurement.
{"material": "amorphous SiO₂/largely crystalline HfO₂ with an oxide layer of 75% Pb and 25% Sr", "family": "dipole layers between amorphous silica and largely crystalline hafnia", "design": {"dopant": "Pb", "codopant": "Sr", "share": 25}, "added_cations_1e14_per_cm2": {"Pb": 5.44, "Sr": 1.81}, "method": "Learned potentials made this structure. NEP89 quenched the two films, and PET-MAD relaxed them, and then, with every mass set to 25 u, melted the middle of the stack at 5000 K, held it at 3200 K for 4.5 ps, cooled it to 1400 K in 9 ps and then to 100 K, and relaxed it. r²SCAN at 500 eV (PAW, Γ point, dipole correction) then relaxed it for up to 12 steps, towards 0.12 eV/Å. Atoms tagged 0 stayed where the potentials put them, and those tagged 2 moved as one body. The undoped stacks' and crystalline oxides' values were calculated beforehand in the DFT code, with the same PAW files. A threshold shift is the vacuum step of a blank, which is the same stack with a layer of HfO₂, less this stack's.", "check_against_measurements": "This method missed its check: for six elements, differences between mean shifts were 0.32 V off, where 0.25 was allowed and predicting no change gives 0.44. That supports a large change's direction, and not its size. The other quantities are unchecked. No measured shift was compared for Pb. Measured with Sr alone, in other stacks: the most negative of five caps of unknown dose (Kirsch et al., Applied Physics Letters, 2008), whose shifts were 0.25 to 0.6 V in size (Sivasubramani et al., VLSI Symposium 2007).", "limits": "There is no silicon channel, gate metal or fixed charge, and the layer was put at the interface by hand. The potentials have no explicit long-range electrostatics. PET-MAD's energies favour large dipoles more than r²SCAN's do, so it probably exaggerates differences between layers. The slab's free faces can set its gap. The melt's height is fixed by an assumed volume for each oxide, which the added thickness mostly repeats.", "note": "This is one small glass. Its step scatters from glass to glass by 0.6 to 1.2 V, depending on the layer, so only the mean of many is a prediction. A state's shares are as the DFT code divides it among the atoms, and another division would give other shares.", "zero_of_the_shifts": "The blank only adds HfO₂ to HfO₂, which should shift nothing, yet its vacuum step lies 0.26 ± 0.05 V from that of the stack with no layer, for an unknown cause. So the zero of these shifts is unsure by about that much, and those from the blank were mostly more negative than the measured ones.", "threshold_shift_of_all_cells_V": {"mean": -1.01, "standard_error": 0.082, "cells": 128, "mean_from_the_stack_with_no_layer": -0.745}, "r2SCAN": {"vacuum_step_hafnia_less_silica_eV": -0.681, "slab_gap_eV": 3.275, "highest_filled_state_shares": {"O": 0.72, "Si": 0.01, "Hf": 0.02, "Pb": 0.25, "Sr": 0.0}, "lowest_empty_state_shares": {"O": 0.38, "Si": 0.02, "Hf": 0.03, "Pb": 0.57, "Sr": 0.01}, "threshold_shift_V": -0.963, "largest_force_left_eV_per_angstrom": 0.102, "dopants": {"Pb": {"effective_coordination_number": 3.79, "oxygen_bond_angstrom": 2.388, "share_of_its_oxygens_on_Si": 0.15, "share_of_its_oxygens_on_Hf": 0.8}, "Sr": {"effective_coordination_number": 4.7, "oxygen_bond_angstrom": 2.566, "share_of_its_oxygens_on_Si": 0.3, "share_of_its_oxygens_on_Hf": 0.6}}, "Si_O_Si_bridges": 46, "oxygens_on_one_Si": 4, "O_O_bonds": 0}, "structure_from_the_learned_potentials": {"cell_angstrom": [10.5, 10.5, 29.0], "elements": "O Si Si O O Si Si O O Si O O Si O O O O O Si O O O O O O O O O Si O O Si O O O Si Si O O O Si O O O Si O O Si O O Si Si Si O Si O O O O Si O O Si Si Si O Si Si O O O O O O Hf O Hf Hf O O O O Hf Hf O Hf O O O O O O Hf Hf O O Hf Hf O O Hf O O Hf Hf O O O O Hf Hf O O Hf O O Hf O O O O O Hf O O Hf O Hf O Hf O O O O Hf O O O Hf O O O O Hf Pb O Pb O O Pb Sr Pb Pb Sr O O Pb O O O", "tags": "0111010000010110100011110101010100000000111101111010001110010101110110011122112221212211122212112211221222211112112111221212121112222212112211211111111111111111", "positions_angstrom": [[0.079, 10.281, 7.415], [8.172, 3.28, 11.088], [7.163, 6.008, 10.571], [0.892, 3.305, 9.545], [1.404, 2.57, 7.211], [6.787, 3.694, 8.752], [5.028, 10.358, 6.779], [2.867, 2.865, 5.101], [10.083, 4.404, 7.435], [9.795, 4.608, 5.823], [2.537, 8.238, 8.184], [8.129, 3.157, 9.481], [1.362, 2.436, 5.59], [9.421, 9.534, 11.524], [4.93, 0.829, 10.793], [9.0, 10.304, 5.256], [8.146, 7.295, 10.581], [5.268, 10.115, 8.358], [1.043, 3.939, 8.011], [8.203, 4.44, 5.472], [8.792, 9.155, 8.978], [6.926, 9.724, 10.592], [2.27, 2.866, 13.611], [0.827, 9.004, 9.92], [4.459, 1.349, 6.476], [1.053, 0.928, 11.193], [0.972, 0.906, 5.199], [4.57, 8.738, 10.398], [0.024, 10.211, 5.778], [2.391, 4.566, 11.557], [4.045, 9.175, 6.246], [5.446, 2.352, 11.076], [6.815, 3.069, 7.255], [0.403, 8.743, 5.256], [2.076, 5.134, 7.616], [9.358, 0.05, 8.467], [3.682, 5.298, 7.838], [0.218, 3.483, 5.063], [10.279, 6.094, 5.374], [7.656, 1.917, 5.136], [4.72, 7.668, 11.612], [1.396, 9.344, 12.626], [7.92, 4.848, 11.469], [4.436, 3.001, 12.15], [0.621, 7.326, 5.996], [3.782, 5.441, 9.453], [6.965, 2.386, 11.714], [5.448, 10.005, 9.967], [5.003, 8.464, 12.971], [2.228, 7.192, 5.786], [0.572, 9.769, 11.36], [4.264, 2.882, 5.947], [7.805, 0.562, 6.001], [8.265, 0.832, 7.546], [0.202, 2.087, 10.41], [5.539, 3.092, 9.63], [6.828, 5.319, 9.096], [6.435, 10.212, 5.997], [4.238, 3.925, 7.204], [2.675, 5.841, 10.6], [4.31, 6.599, 7.085], [1.352, 6.458, 9.862], [3.308, 7.849, 6.795], [3.221, 3.92, 12.85], [1.154, 7.788, 8.89], [9.754, 1.127, 9.55], [7.058, 3.302, 5.684], [8.321, 8.904, 10.5], [5.813, 6.508, 11.283], [5.545, 3.432, 5.068], [0.199, 7.421, 7.581], [9.674, 2.813, 11.512], [4.411, 3.651, 20.308], [10.208, 5.487, 18.232], [4.252, 3.746, 22.411], [0.37, 3.749, 23.886], [8.298, 6.979, 15.864], [3.335, 10.332, 16.86], [5.667, 5.501, 21.928], [3.137, 5.496, 22.123], [2.811, 0.245, 23.934], [8.752, 7.62, 17.856], [6.915, 1.995, 23.512], [8.286, 5.882, 18.987], [8.389, 5.497, 22.124], [6.916, 8.995, 23.512], [7.207, 9.806, 19.244], [9.439, 0.434, 20.295], [4.523, 5.508, 18.015], [8.061, 7.245, 23.936], [5.62, 3.749, 23.884], [5.664, 1.999, 21.926], [0.843, 5.177, 19.854], [1.666, 8.994, 23.513], [7.477, 8.894, 15.523], [7.052, 4.352, 19.564], [1.666, 5.495, 23.514], [4.253, 7.246, 22.413], [6.651, 6.606, 14.684], [7.47, 5.587, 17.156], [1.666, 1.995, 23.512], [0.37, 0.249, 23.885], [10.171, 2.634, 14.908], [9.503, 3.746, 22.412], [9.502, 7.248, 22.412], [0.369, 7.251, 23.888], [0.415, 2.0, 21.928], [1.788, 0.84, 19.429], [9.502, 7.172, 20.288], [3.378, 7.146, 17.847], [5.371, 5.427, 19.801], [3.138, 8.995, 22.124], [9.738, 3.785, 20.286], [0.172, 1.949, 19.576], [8.061, 0.245, 23.934], [4.535, 0.301, 20.286], [9.033, 9.039, 19.5], [9.203, 5.23, 15.176], [2.811, 7.243, 23.936], [3.138, 1.998, 22.123], [6.743, 7.083, 19.636], [8.388, 8.997, 22.124], [5.678, 8.419, 14.877], [2.812, 3.745, 23.937], [4.347, 7.208, 15.863], [9.502, 0.247, 22.41], [4.304, 7.221, 20.233], [5.534, 8.914, 19.771], [10.079, 2.087, 17.704], [4.251, 0.247, 22.411], [5.619, 0.25, 23.884], [0.417, 5.501, 21.929], [8.388, 1.997, 22.122], [5.619, 7.249, 23.887], [0.436, 7.466, 17.489], [0.416, 8.999, 21.928], [4.489, 8.931, 18.07], [3.275, 6.952, 11.603], [6.916, 5.495, 23.513], [5.666, 8.999, 21.929], [3.922, 1.571, 17.749], [1.788, 3.462, 19.517], [8.062, 3.745, 23.936], [3.388, 1.929, 19.586], [1.652, 2.876, 16.061], [3.703, 5.078, 13.849], [10.416, 4.378, 13.567], [10.201, 7.812, 15.664], [4.448, 10.045, 15.268], [2.35, 7.01, 14.59], [10.076, 10.374, 15.969], [8.587, 3.371, 16.358], [6.985, 1.982, 19.961], [2.96, 0.479, 13.354], [1.91, 0.682, 15.707], [2.136, 8.698, 17.024], [5.359, 5.051, 15.729], [10.426, 9.383, 18.193], [1.948, 6.206, 16.615], [1.795, 6.811, 19.135]]}, "structure_after_r2SCAN": {"cell_angstrom": [10.5, 10.5, 29.0], "elements": "O Si Si O O Si Si O O Si O O Si O O O O O Si O O O O O O O O O Si O O Si O O O Si Si O O O Si O O O Si O O Si O O Si Si Si O Si O O O O Si O O Si Si Si O Si Si O O O O O O Hf O Hf Hf O O O O Hf Hf O Hf O O O O O O Hf Hf O O Hf Hf O O Hf O O Hf Hf O O O O Hf Hf O O Hf O O Hf O O O O O Hf O O Hf O Hf O Hf O O O O Hf O O O Hf O O O O Hf Pb O Pb O O Pb Sr Pb Pb Sr O O Pb O O O", "tags": "0111010000010110100011110101010100000000111101111010001110010101110110011122112221212211122212112211221222211112112111221212121112222212112211211111111111111111", "positions_angstrom": [[0.079, 10.281, 7.415], [8.181, 3.258, 11.077], [7.171, 5.986, 10.547], [0.882, 3.29, 9.534], [1.404, 2.57, 7.211], [6.808, 3.685, 8.75], [5.028, 10.358, 6.779], [2.867, 2.865, 5.101], [10.083, 4.404, 7.435], [9.795, 4.608, 5.823], [2.537, 8.238, 8.184], [8.149, 3.141, 9.469], [1.362, 2.436, 5.59], [9.404, 9.516, 11.496], [4.942, 0.8, 10.78], [9.0, 10.304, 5.256], [8.168, 7.264, 10.554], [5.268, 10.115, 8.358], [1.043, 3.939, 8.011], [8.203, 4.44, 5.472], [8.786, 9.148, 8.952], [6.916, 9.678, 10.566], [2.292, 2.742, 13.509], [0.816, 8.991, 9.908], [4.459, 1.349, 6.476], [1.049, 0.894, 11.171], [0.972, 0.906, 5.199], [4.547, 8.704, 10.357], [0.024, 10.211, 5.778], [2.388, 4.499, 11.488], [4.045, 9.175, 6.246], [5.472, 2.318, 11.05], [6.815, 3.069, 7.255], [0.403, 8.743, 5.256], [2.076, 5.134, 7.616], [9.358, 0.05, 8.467], [3.682, 5.298, 7.838], [0.218, 3.483, 5.063], [10.279, 6.094, 5.374], [7.656, 1.917, 5.136], [4.716, 7.635, 11.571], [1.341, 9.3, 12.632], [7.898, 4.818, 11.447], [4.479, 2.994, 12.104], [0.621, 7.326, 5.996], [3.794, 5.436, 9.443], [6.992, 2.333, 11.69], [5.437, 9.971, 9.961], [5.029, 8.436, 12.911], [2.228, 7.192, 5.786], [0.554, 9.747, 11.354], [4.264, 2.882, 5.947], [7.805, 0.562, 6.001], [8.265, 0.832, 7.546], [0.209, 2.07, 10.408], [5.564, 3.061, 9.606], [6.85, 5.308, 9.063], [6.435, 10.212, 5.997], [4.238, 3.925, 7.204], [2.677, 5.807, 10.589], [4.31, 6.599, 7.085], [1.362, 6.443, 9.847], [3.308, 7.849, 6.795], [3.208, 3.836, 12.782], [1.158, 7.776, 8.891], [9.744, 1.12, 9.554], [7.058, 3.302, 5.684], [8.317, 8.874, 10.472], [5.81, 6.488, 11.225], [5.545, 3.432, 5.068], [0.199, 7.421, 7.581], [9.684, 2.798, 11.509], [4.372, 3.368, 20.154], [10.162, 5.177, 18.058], [4.219, 3.448, 22.252], [0.337, 3.451, 23.727], [8.242, 6.695, 15.707], [3.273, 10.076, 16.802], [5.634, 5.203, 21.769], [3.105, 5.198, 21.964], [2.779, -0.054, 23.775], [8.719, 7.324, 17.705], [6.883, 1.697, 23.353], [8.235, 5.58, 18.824], [8.356, 5.198, 21.965], [6.884, 8.696, 23.353], [7.17, 9.523, 19.092], [9.402, 0.137, 20.13], [4.468, 5.222, 17.866], [8.028, 6.946, 23.776], [5.588, 3.451, 23.724], [5.632, 1.701, 21.767], [0.783, 4.886, 19.699], [1.634, 8.695, 23.354], [7.472, 8.68, 15.453], [7.001, 4.05, 19.383], [1.633, 5.197, 23.355], [4.22, 6.948, 22.254], [6.579, 6.428, 14.532], [7.409, 5.317, 17.0], [1.633, 1.697, 23.353], [0.338, -0.05, 23.726], [10.161, 2.395, 14.8], [9.471, 3.448, 22.253], [9.47, 6.949, 22.253], [0.337, 6.952, 23.729], [0.383, 1.702, 21.769], [1.752, 0.548, 19.277], [9.484, 6.858, 20.12], [3.35, 6.873, 17.746], [5.326, 5.128, 19.643], [3.106, 8.697, 21.965], [9.691, 3.493, 20.126], [0.134, 1.651, 19.45], [8.029, -0.054, 23.775], [4.502, 0.01, 20.136], [8.997, 8.733, 19.336], [9.003, 4.912, 14.975], [2.778, 6.944, 23.777], [3.105, 1.699, 21.964], [6.712, 6.793, 19.478], [8.355, 8.698, 21.964], [5.663, 8.245, 14.825], [2.779, 3.447, 23.778], [4.359, 7.003, 15.802], [9.469, -0.052, 22.251], [4.261, 6.928, 20.064], [5.507, 8.625, 19.633], [10.101, 1.824, 17.55], [4.219, -0.052, 22.252], [5.587, -0.048, 23.725], [0.384, 5.202, 21.77], [8.356, 1.699, 21.963], [5.587, 6.951, 23.728], [0.397, 7.159, 17.346], [0.384, 8.701, 21.769], [4.428, 8.673, 17.96], [3.273, 6.915, 11.592], [6.884, 5.197, 23.354], [5.634, 8.701, 21.77], [3.891, 1.32, 17.646], [1.744, 3.17, 19.398], [8.029, 3.447, 23.777], [3.347, 1.651, 19.473], [1.52, 2.612, 16.176], [3.659, 5.015, 13.763], [10.528, 4.183, 13.582], [10.168, 7.467, 15.499], [4.415, 9.855, 15.236], [2.312, 6.932, 14.527], [10.025, 10.062, 15.79], [8.483, 3.06, 16.16], [6.929, 1.673, 19.77], [2.956, 0.38, 13.383], [1.855, 0.449, 15.66], [2.09, 8.399, 16.854], [5.298, 4.827, 15.561], [10.385, 9.089, 18.031], [1.927, 5.922, 16.467], [1.742, 6.511, 18.989]]}, "run_times": ["melt and quench of 2 cells with the learned potential PET-MAD, 64 runs (160 atoms): 2,044 to 4,398 s each on 4 vCPUs (AMD EPYC, Intel Xeon).", "r²SCAN relaxation, 128 runs (160 atoms): 132 to 1,260 s each on 16 vCPUs (AMD EPYC, Intel Xeon).", "HSE06 single point, 4 runs (160 atoms): 402 to 963 s each on 16 vCPUs (AMD EPYC, Intel Xeon)."]}